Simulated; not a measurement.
{"formula": "La8As3Se4S", "space_group": "R-3m", "property": "orbital make-up of the electronic states", "method": {"name": "r²SCAN+rVV10, with Löwdin's projections of the states", "program": "our DFT code", "known_error": "In our tests on 61 crystals, our DFT code and VASP agreed within 0.05 eV on a centre and 1 point on a share nine times in ten, but another choice of orbitals often changes a share by 10 to 60% of itself, and typically moves a centre by 0.1 eV, or by 0.3 for an early metal's d and 0.7 for a metal's p."}, "notes": ["Our DFT code projects the states on free atoms' orbitals, made orthogonal by Löwdin's method, and our own script averages over energy, so counts and shares are approximate.", "A shell's centre is the mean energy of the middle 80% of its filled states, over all its element's atoms, and its marks are the means around their 10% and 90% points. Its count includes its share of the bonds, so a formally empty shell has one too.", "Energies are from the Fermi level, and states are counted down to −12 eV, or −17 for La 5d, As 4s, As 4p, Se 4p and S 3p. A shell may have gaps between its marks, so its centre is a mean and needn't be a level. Weight in a distant band can pull a mark far out, and the centre too.", "Densities of states are of both spins, and are converged to about 5%, except beside narrow peaks and in dips. Those at the Fermi level are averaged over about 0.1 eV, so beside a steep edge they take in its tail.", "The rest of the states lies in shells that aren't named, such as most elements' outer s, or in no orbital, as between the atoms. Most metals' empty p shells aren't projected on, so their neighbours' counts and shares take in part of that weight.", "The d shell of La is wide enough to take in part of the neighbours' states, so its weight in the filled states and at the Fermi level can be too high.", "The f shell of La is empty in the free atom, so its count is mixed in from other states, and its weight in the filled states and at the Fermi level depends much on the projection.", "These states are calculated without spin–orbit coupling, which would split Se 4p."], "values": {"filled_shells": {"La 5d": {"electrons_per_atom": 2.0, "centre_eV": null, "lower_mark_eV": null, "upper_mark_eV": -0.4}, "La 4f": {"electrons_per_atom": 0.2, "centre_eV": -2.37, "lower_mark_eV": -4.6, "upper_mark_eV": -0.2}, "As 4s": {"electrons_per_atom": 1.4, "centre_eV": -10.64, "lower_mark_eV": -10.7, "upper_mark_eV": -10.6}, "As 4p": {"electrons_per_atom": 3.7, "centre_eV": -2.68, "lower_mark_eV": -3.5, "upper_mark_eV": -2.3}, "Se 4p": {"electrons_per_atom": 4.5, "centre_eV": -4.27, "lower_mark_eV": -4.9, "upper_mark_eV": -3.3}, "S 3p": {"electrons_per_atom": 4.5, "centre_eV": -4.55, "lower_mark_eV": -5.1, "upper_mark_eV": -3.8}}, "states_at_the_fermi_level_per_eV_per_atom": 0.36, "mean_states_per_eV_per_atom_in_ranges_from_the_fermi_level": {"−1.5 to 0 eV": 0.21, "−0.3 to 0 eV": 0.38, "0 to 0.3 eV": 0.47, "0 to 1.5 eV": 0.86}, "shares_at_the_fermi_level_percent": {"La 5d": 74, "La 4f": 14, "Se 4p": 4, "As 4p": 3, "S 3p": 1, "the rest": 4}, "states_at_the_fermi_level_per_eV_per_atom_of_its_element": {"La 5d": 0.53, "La 4f": 0.1, "As 4s": 0.001, "As 4p": 0.06, "Se 4p": 0.053, "S 3p": 0.032}}, "structure": {"cell": {"a": 8.599, "c": 21.188}, "sites": [["La", "6c", 0, 0, 0.2473], ["La", "18h", 0.1658, 0.8342, 0.5799], ["As", "9d", 0.5, 0, 0.5], ["Se", "3a", 0, 0, 0], ["Se", "9e", 0.5, 0, 0], ["S", "3b", 0, 0, 0.5]], "relaxed_in": "r²SCAN+rVV10", "starting_structure": "a calculated one from the Alexandria database"}, "ground_state": {"method": "r²SCAN+rVV10", "program": "our DFT code", "energy_above_hull_meV_per_atom": 3, "magnetic_order": "none"}, "notes_on_the_results": {"notes": ["Part of La 5d lies far down, among the s bands, which pull its lower mark down to −8.9 eV, and can pull its centre too, which comes out at −3.18 eV, so neither is given as a value.", "Within 1.5 eV of the Fermi level the density of states, per eV and atom and averaged over about 0.1 eV, is highest (2.71) at the upper end of that range. Unaveraged, it is under 0.002, as in a gap or a very light band, from about −1.92 to −1.47 eV."]}, "run_times": {"this_property": ["Our DFT code, r²SCAN+rVV10 single point with density of states (16 atoms, 5×5×5 k-mesh, 10×10×10 k-mesh for the density of states): 55 s on 16 vCPUs (AMD EPYC)."]}}